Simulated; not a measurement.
{"formula": "InGaO2", "space_group": "R-3m", "property": "Seebeck coefficient against doping and temperature", "of": {"carriers": "holes"}, "method": {"name": "Boltzmann equation at a constant relaxation time, on HSE06's bands with spin–orbit coupling, as our own script fitted them to its levels and r²SCAN's", "program": "The DFT code and BoltzTraP2 26.3.1", "known_error": "In our tests on five undoped semimetals at 300 K, it had the wrong sign in two, and missed the measured coefficients by 8 to 79 μV/K, while it gave another, Fe₂VAl, a false gap of about 1 eV. In later tests with the DFT code on ScAs and WSi₂, whose bands overlap by over 1 eV, it had the right signs, and missed their small coefficients by up to 7 μV/K. In our tests on 16 doped crystals with gaps under 1 eV in r²SCAN, it missed 66 measured coefficients by 20 μV/K in the median, and nine in ten by under 70."}, "notes": ["BoltzTraP2 interpolated the bands from 565 k-points that symmetry leaves distinct, and misses further points near the edges by about 1 meV.", "The undoped values hang on the gap, and the coefficient above all on the assumption that electrons and holes have the same relaxation time.", "Each mass is that of one parabolic band with as many holes and the same conductivity or Seebeck coefficient. Those are of the holes alone, and count the undoped crystal's own among them.", "While one sign of carrier conducts, the coefficient depends on how the relaxation time changes with energy, and not on its length. The second set of values has scattering in proportion to the density of states, which in doped crystals missed measurements by more, nearly always falling short, and sometimes had the wrong sign.", "Doping only moves the Fermi level in the static crystal's bands, which is crude at 10²¹ per cm³. Phonon drag and polarons are left out, and whether the crystal can be so doped or so heated isn't calculated."], "caution": "Some of these results are doubtful; see the notes after them.", "structure": {"cell": {"a": 2.988, "c": 19.594}, "sites": [["In", "3a", 0, 0, 0], ["Ga", "3b", 0, 0, 0.5], ["O", "6c", 0, 0, 0.1151]], "relaxed_in": "r²SCAN", "starting_structure": "a calculated one from the Alexandria database"}, "values": {"net_doping_per_cm3": [1e+18, 1e+19, 1e+20, 1e+21], "seebeck_coefficient_microvolt_per_K": {"300 K": [151, 140, 33, null], "600 K": [97, 108, 61, null], "900 K": [67, 77, 81, null]}, "seebeck_coefficient_with_scattering_by_density_of_states_microvolt_per_K": {"300 K": [182, 132, 14, null], "600 K": [133, 122, 33, null], "900 K": [111, 106, 52, null]}, "seebeck_coefficient_by_axis_microvolt_per_K": {"a": {"300 K": [161, 142, 33, null], "600 K": [107, 116, 61, null], "900 K": [78, 85, 82, null]}, "c": {"300 K": [-311, -262, 35, null], "600 K": [-295, -308, -22, null], "900 K": [-285, -293, -230, null]}}, "conductivity_over_relaxation_time_1e18_per_ohm_m_s": {"300 K": [3.4, 6.9, 38, null], "600 K": [10, 12, 36, null], "900 K": [17, 18, 35, null]}, "conductivity_over_relaxation_time_by_axis_1e18_per_ohm_m_s": {"a": {"300 K": [5.0, 10, 57, null], "600 K": [15, 17, 54, null], "900 K": [25, 27, 52, null]}, "c": {"300 K": [0.22, 0.096, 0.14, null], "600 K": [0.8, 0.6, 0.16, null], "900 K": [1.5, 1.3, 0.36, null]}}, "undoped_seebeck_coefficient_microvolt_per_K": {"300 K": 145, "600 K": 95, "900 K": 66}, "undoped_seebeck_coefficient_with_scattering_by_density_of_states_microvolt_per_K": {"300 K": 186, "600 K": 134, "900 K": 112}, "undoped_seebeck_coefficient_by_axis_microvolt_per_K": {"a": {"300 K": 157, "600 K": 106, "900 K": 77}, "c": {"300 K": -308, "600 K": -293, "900 K": -284}}, "undoped_conductivity_over_relaxation_time_1e18_per_ohm_m_s": {"300 K": 3.2, "600 K": 9.9, "900 K": 17}, "undoped_conductivity_over_relaxation_time_by_axis_1e18_per_ohm_m_s": {"a": {"300 K": 4.7, "600 K": 14, "900 K": 25}, "c": {"300 K": 0.25, "600 K": 0.83, "900 K": 1.5}}, "undoped_carriers_of_each_sign_per_cm3": {"300 K": 4.3e+18, "600 K": 1.6e+19, "900 K": 3.4e+19}, "fermi_level_below_the_valence_band_top_eV": {"300 K": [-0.01, 0.02, 0.2, null], "600 K": [0.01, 0.02, 0.19, null], "900 K": [0.03, 0.04, 0.18, null]}, "conductivity_mass_in_electron_masses": {"300 K": [0.045, 0.046, 0.074, null], "600 K": [0.057, 0.058, 0.079, null], "900 K": [0.069, 0.07, 0.086, null]}, "seebeck_mass_in_electron_masses": {"300 K": [0.33, 0.31, 0.24, null], "600 K": [0.27, 0.27, 0.23, null], "900 K": [0.25, 0.25, 0.23, null]}, "highest_power_factor_over_relaxation_time_1e10_W_per_m_K2_s": {"300 K": 14, "600 K": 19, "900 K": 23}, "doping_at_that_power_factor_per_cm3": {"300 K": 1e+19, "600 K": 4e+19, "900 K": 8e+19}, "seebeck_coefficient_at_that_power_factor_microvolt_per_K": {"300 K": 137, "600 K": 102, "900 K": 86}, "gap_of_these_bands_eV": 0.05}, "ground_state": {"method": "r²SCAN", "program": "dft", "energy_above_hull_meV_per_atom": 49, "magnetic_order": "none"}, "notes_on_the_results": {"notes": ["The bands are r²SCAN's, corrected by a fit to HSE06's own levels at 75 k-points. Near the edges the fit misses a point that is left out of it by about 2 meV, on average.", "The bands have a gap of 0.05 eV, against an overlap of 0.08 eV in r²SCAN with spin–orbit coupling. A narrow gap or an overlap can change much with the method, and these results with it.", "Within 0.3 eV of their top, the valence bands have maxima at a point near k = (0.33, 0.33, 0.5) (2 valleys). Here k is in the reciprocal axes of the conventional cell. Valleys with a barrier of under 15 meV between them count as one.", "If the real crystal has a gap, even HSE06 may leave it too narrow or closed, since the structure was relaxed without one, which can move the bonds that set it.", "The undoped crystal's own electrons and holes change the coefficient by 10 μV/K or more up to 10¹⁹ per cm³ at 300 K, up to 10¹⁹ at 600 K and up to 10²⁰ at 900 K, and the second set's often at heavier doping and lower temperature too. Those values hang on the gap, and on giving electrons and holes the same relaxation time.", "A null Seebeck coefficient at one doping is where the Fermi level would lie over 0.5 eV beyond the gap, which wasn't calculated.", "The values without an axis are for grains of all orientations side by side. It can conduct under 5% as well along c as it does at best, so the coefficient there is of little use, and a few carriers of the other sign can set it.", "The highest power factor is sought among the dopings of 10¹⁷ to 10²¹ per cm³ that give the coefficient the carriers' own sign, and leave the Fermi level within 0.5 eV of the gap. At 900 K its coefficient is under 100 μV/K in size, so the carriers' own conduction of heat would leave a poor thermoelectric.", "The remaining notes are on the crystal's structure and ground state.", "The ground state's bands, in r²SCAN, touch or overlap only slightly, and that functional can close a real gap."]}, "run_times": {"this_property": ["r²SCAN+SOC single point with band energies, 5 runs (4 atoms, 432 k-points): from 8 s (bands at 5 k-points) to 22 s (bands at 88 k-points) on 4 vCPUs (Intel Xeon), summing to 68 s.", "r²SCAN+SOC single point with band energies, 2 runs (4 atoms, 432 k-points): 9 s (bands at 164 k-points) and 9 s (bands at 253 k-points) on 16 vCPUs (Intel Xeon).", "Gaussian-process model of a hybrid's correction to the bands, 3 runs: 2 s each on 4 vCPUs (AMD EPYC), summing to 6 s.", "HSE06+SOC single point with band energies, 2 runs (4 atoms, 196 k-points, light settings): 36 s (bands at 27 k-points) and 38 s (bands at 20 k-points) on 16 vCPUs.", "BoltzTraP2, band interpolation and Boltzmann transport (4 atoms, 2 bands, 565 irreducible k-points): 53 s on 4 vCPUs (AMD EPYC).", "BoltzTraP2, band interpolation and search for valleys (4 atoms, 2 bands, 565 irreducible k-points): 52 s on 4 vCPUs (AMD EPYC).", "Together these used 36 vCPU-minutes."]}}